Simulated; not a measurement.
{"formula": "Cd2TeSe", "space_group": "P-4m2", "property": "doping limits", "method": {"name": "r²SCAN+rVV10 supercells of the charged native defects, at one k-point, corrected for their size, and set against HSE06's band edges", "program": "VASP 6.6.1, with our DFT code for the band edges and the permittivity, and pydefect 0.10.1 for the correction", "known_error": "Where two crystals' limits differed by 0.75 eV or more, the one with the lower value had reached the higher measured carrier density in 26 of 26 p-type pairs, mostly against three oxides, and 36 of 47 n-type ones, and in wide gaps the limits can be too hopeful by 0.7 eV or more."}, "notes": ["The limits are from vacancies of Cd, Te and Se; interstitial Cd, Te and Se; the antisites Se on Cd, Te on Cd, Cd on Se and Cd on Te. Net charges are in brackets, with any spin. With its electrons paired, each is taken at its usual charges, or, if it has none, at growing charges of both signs, up to one that is too great for it, and beyond 4 only as far as its ions' full charges lead. Unpaired electrons are tried where one of those states has a level for them. A listed state needn't be the defect's stable one anywhere in the gap, and at a high charge may include carriers that the host traps beside it. The supercell has 48 atoms, and its images lie 11.8 Å apart. There, at one mean-value k-point, away from Γ, VASP relaxed 49 defect structures with PBEsol, and then, with r²SCAN+rVV10, each defect's best at each charge that it held. A relaxation stops, often at its first step in the second functional, once it is predicted to gain under 4 meV more in the first or 8 meV in the second, and that gain is counted. One that runs out of steps may have up to 50 meV left. The size correction (after Kumagai and Oba) uses a static permittivity of 10.3 to 10.4 by axis.", "A limit is the Fermi level at which the first of these native defects costs nothing, and says nothing of whether a dopant dissolves or is shallow.", "The remaining notes are on the crystal's structure and ground state.", "Without spin–orbit coupling, a narrow gap in r²SCAN+rVV10 of a compound of Sb, Te, Hg or Tl can be too wide as well as too narrow.", "With spin–orbit coupling a gap in r²SCAN+rVV10 is usually too narrow, so it needn't be nearer the real one than the gap without."], "caution": "Some of these results are doubtful; see the notes after them.", "structure": {"cell": {"a": 4.47, "c": 6.284}, "sites": [["Cd", "2g", 0, 0.5, 0.2679], ["Te", "1a", 0, 0, 0], ["Se", "1c", 0.5, 0.5, 0.5]], "relaxed_in": "r²SCAN+rVV10", "starting_structure": "a calculated one from the Materials Project"}, "values": {"host_band_gap_eV": 1.35, "p_type_limit_above_valence_band_eV": -0.19, "n_type_limit_below_conduction_band_eV": -0.69, "growth_for_these_limits": "the best for each doping"}, "ground_state": {"method": "r²SCAN+rVV10", "program": "our DFT code", "energy_above_hull_meV_per_atom": 15, "magnetic_order": "none"}, "notes_on_the_results": {"notes": ["Aligned by the mean electrostatic potential, HSE06's valence-band top lies 0.23 eV below r²SCAN+rVV10's, and its conduction-band bottom 0.22 eV above r²SCAN+rVV10's, whose gap is 0.90 eV with the supercell's settings. These values leave out spin–orbit coupling, which narrows the ground state's gap by 0.22 eV. The chemical potentials are bounded by the crystal's competing phases, calculated in our DFT code with r²SCAN+rVV10 at 0 K. Any lower form of its own formula is ignored. These energies put the crystal 15 meV per atom above its competing phases of other formulas, which is within the functional's error, so it is taken as level with them, which narrows the chemical potentials' range or fixes them.", "p-type limit: −0.19 eV, counted from the valence-band top into the gap, and so inside the band. Only with the Fermi level there would interstitial Cd (2+) cost nothing. By HSE06's edges that is too near the edge to tell whether p-type doping is hindered. This is with chemical potentials, counted from the elements at 0 K, of −1.03 eV for Cd, 0.00 eV for Te and −0.42 eV for Se, in equilibrium with elemental Te, solid CdSe from the Materials Project and solid CdTe from the Materials Project.", "In that growth, with the Fermi level at the valence-band top, the formation energies, in the order in which the donors would pin it, are 0.38 eV for interstitial Cd (2+), 0.86 eV for Te on Cd (2+), 0.88 eV for the Se vacancy (2+), 1.09 eV for the Te vacancy (2+), 1.71 eV for Se on Cd (2+), 2.11 eV for Cd on Se (2+), 1.06 eV for Te on Cd (+, spin 1/2), 2.19 eV for Cd on Te (2+), 1.65 eV for Se on Cd (+, spin 1/2), 2.91 eV for Cd on Te (+, spin 1/2) and 3.03 eV for Cd on Se (+, spin 1/2). Where a defect costs more at a greater charge, by these energies it never takes that charge with the Fermi level in the gap. Interstitial Cd (2+) has 2 Se at 2.70 Å, 2 Te at 2.83 Å and 1 Cd at 3.25 Å.", "n-type limit: −0.69 eV, counted from the conduction-band bottom into the gap, and so inside the band. Only with the Fermi level there would the Cd vacancy (2−) cost nothing. This is with chemical potentials, counted from the elements at 0 K, of 0.00 eV for Cd, −1.03 eV for Te and −1.45 eV for Se, in equilibrium with elemental Cd, solid CdSe from the Materials Project and solid CdTe from the Materials Project.", "In that growth, with the Fermi level at the conduction-band bottom, the formation energies, in the order in which the acceptors would pin it, are 1.37 eV for the Cd vacancy (2−), 1.69 eV for the Te vacancy (2−), 1.91 eV for the Se vacancy (2−), 2.86 eV for Cd on Se (2−), 5.78 eV for Cd on Se (4−), 1.62 eV for the Te vacancy (−, spin 1/2), 3.35 eV for Cd on Te (2−), 1.76 eV for the Se vacancy (−, spin 1/2), 3.53 eV for interstitial Se (2−), 2.15 eV for the Cd vacancy (−, spin 1/2), 2.24 eV for Cd on Te (−, spin 1/2), 2.31 eV for Cd on Se (−, spin 1/2), 4.70 eV for interstitial Te (2−), 3.34 eV for interstitial Se (−, spin 1/2) and 4.23 eV for interstitial Te (−, spin 1/2). Where a defect costs more at a greater charge, by these energies it never takes that charge with the Fermi level in the gap. Around the Cd vacancy (2−), its 2 nearest Se (at first 2.67 Å away) move about 0.15 Å inwards, and its 2 nearest Te (at first 2.80 Å away) move about 0.35 Å inwards.", "Se on Cd (4+), Se on Cd (3+), Te on Cd (4+), Te on Cd (3+), Cd on Se (4+), Cd on Se (3+), Cd on Te (4+) and Cd on Te (3+) are left out, since each doesn't hold that charge here, and takes electrons from the valence band or from distant atoms. Cd on Se (3−), Cd on Te (4−) and Cd on Te (3−) are left out, since each doesn't hold that charge here, and gives electrons to the conduction band or to distant atoms. Whether a defect holds a charge was tested only in PBEsol or r²SCAN, so a state that is left out might be held with the Fermi level between r²SCAN's band edge and HSE06's. Both limits lie beyond r²SCAN's own band edges, so such a state could pin the Fermi level sooner. A hole or an electron in a wide orbital that is made of a band's own states is taken to move with that band's edge from r²SCAN to HSE06. The formation energies above include that change, which is 0.23 eV for the Cd vacancy (−, spin 1/2), 0.44 eV for Cd on Te (2−) and 0.22 eV for Cd on Te (−, spin 1/2)."]}, "run_times": {"this_property": ["Our DFT code, r²SCAN single point, 2 runs (4 atoms): 7 s (72 k-points) and 9 s (294 k-points) on 4 vCPUs (AMD EPYC).", "Our DFT code, r²SCAN single point with band energies, 3 runs (4 atoms, 245 k-points): from 7 s (bands at 3 k-points) to 16 s (bands at 100 k-points) on 4 vCPUs (AMD EPYC), summing to 33 s.", "Our DFT code, HSE06 single point (4 atoms, 108 k-points): 19 s on 16 vCPUs (AMD EPYC).", "Our DFT code, r²SCAN DFPT Γ-point phonons, permittivity and Born charges with their ground state (4 atoms, 245 k-points, 1,296-point k-mesh for the density and further k-points of its own for the field's response): 25 s on 16 vCPUs (AMD EPYC).", "pydefect, finite-size charge corrections, 75 runs: 1 to 3 s each on 4 vCPUs, summing to 2.7 min.", "Its runs, timed or not, include those on the perfect crystal, and any on an element, but not those behind its hull of competing phases."]}}